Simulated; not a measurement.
{"formula": "LaYC", "space_group": "C2/m", "property": "plasma frequency and Fermi velocity", "method": {"name": "r²SCAN+rVV10", "program": "The DFT code and BoltzTraP2 26.3.1", "known_error": "In our tests on 28 metals, its plasma frequencies missed the measured ones by 13% in the median and were mostly too high, most of all in the magnets Fe and FeSn, at 1.7 and 2.6 times the measured."}, "notes": ["BoltzTraP2 interpolated the bands from 1002 irreducible k-points. The sums over the Fermi surface are at 300 K, without spin–orbit coupling. The plasma frequency is Drude's, unscreened. All electrons are taken to have one mean free path λ, which isn't calculated. Correlations that make electrons heavier are left out.", "These are the figures of the magnetic order that is given, and can change much with that order."], "structure": {"cell": {"a": 12.994, "b": 3.681, "c": 6.439, "beta": 99.12}, "sites": [["La", "4i", 0.137, 0, 0.3753], ["Y", "4i", 0.3537, 0, 0.1126], ["C", "4i", 0.2464, 0, 0.7606]], "relaxed_in": "r²SCAN+rVV10", "starting_structure": "a calculated one from the Alexandria database"}, "values": {"plasma_frequency_eV": 2.34, "rms_fermi_velocity_1e5_m_per_s": 2.97, "resistivity_times_mean_free_path_1e-16_ohm_m2": 27.9, "lowest_plasma_frequency_eV": 1.32, "highest_plasma_frequency_eV": 2.9, "resistivity_times_mean_free_path_along_best_axis_1e-16_ohm_m2": 18.9, "resistivity_times_mean_free_path_along_worst_axis_1e-16_ohm_m2": 78.4, "spin_polarisation_of_current_percent": 16}, "ground_state": {"method": "r²SCAN+rVV10", "program": "dft", "energy_above_hull_meV_per_atom": 34, "magnetic_order": "ferrimagnetic"}, "notes_on_the_results": {"notes": ["The plasma frequency is 2.90 eV along b, 2.51 at 4° from c and 1.32 at 4° from the normal to the bc plane, with a root mean square of 2.34.", "The resistivity times λ is 18.9 × 10⁻¹⁶ Ω m² along b, 23.7 at 2° from c and 78.4 at 2° from the normal to the bc plane, with a harmonic mean of 27.9.", "The mean plasma frequency is 1.78 eV for the majority spin and 1.52 eV for the minority spin, which add in squares. In these sums the two spins have 0.35 and 0.25 states per eV and atom, with root-mean-square velocities of 2.95 and 2.99 × 10⁵ m/s. With one relaxation time, the current's spin polarisation is 16%, in favour of the majority spin.", "The remaining notes are on the crystal's structure and ground state.", "Each spin is spread over several atoms or lies between them. The spin density's absolute value adds up to 0.58 μB per formula unit, and the moments within atomic spheres, without their signs, to 0.04. The state that counts as parallel spins has a net moment of 0.60 μB per formula unit. DFT often gives a metal weak moments that the real one lacks, so this one's may not be real.", "Another opposed order of its spins, which wasn't relaxed, may lie as low, and would have somewhat different moments and bands."]}, "run_times": {"this_property": ["r²SCAN+rVV10 single point with band energies, 6 runs (12 atoms, 320 k-points, spin-polarised): from 2.4 min to 7.8 min (both of those: bands at 501 k-points) on 16 vCPUs (Intel Xeon), summing to 22 min.", "BoltzTraP2, band interpolation and Boltzmann transport, 3 runs (12 atoms): from 5 s (12 bands, 141 irreducible k-points) to 8 s (13 bands, 1,002 irreducible k-points) on 16 vCPUs (AMD EPYC), summing to 19 s.", "Together these used 6.0 vCPU-hours."]}}